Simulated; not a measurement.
{"fragment": "MoH2", "formula": "MoH2", "face": "Mo(321)", "about": "Part of a network of reactions for the thermal atomic layer deposition of Mo on itself. The slab was cut from the crystal at rev-vdW-DF2's lattice (a = 3.149 Å), and is 8.2 Å thick, with its lowest 45% of atoms held. It has narrow (110) terraces, between close-packed steps. In rev-vdW-DF2's tests of this slab with Cl, CO and an adatom, a finer k-mesh than the energies' moved an energy of adsorption by up to 0.02 eV (0.9%), a wider cell (where the site was the same) by 0.010 eV (0.5%), and more held layers by 0.007 eV (0.4%), where the percentages are of those energies' mean size.", "method": "Plane-wave PAW DFT. rev-vdW-DF2 made the structures and vibrations, from starts that learned potentials proposed, and r²SCAN+rVV10, optB88-vdW and RPBE are single points on those structures. optB88-vdW is close kin to rev-vdW-DF2, so their agreement shows little, and RPBE has no dispersion, so it binds large fragments too weakly. A star marks what is adsorbed. Each fragment is alone in its cell on a clean face, where a film that grows is crowded and rough. Energies are electronic, with no zero-point energy unless they say so. The slab is Mo66, with its lowest 30 atoms held, in a cell of 1.11 nm² by 22.5 Å, with a dipole correction. Its k-mesh is 2×2 shifted for structures and 3×3 for energies, which are extrapolated from a Gaussian smearing of 0.2 eV. Each energy had a search for lower electronic states. rev-vdW-DF2's also tested for a magnet, and the other methods have spin only where it found one. Free molecules and solids were relaxed in rev-vdW-DF2 too, in cells and meshes of their own, and each method has one cutoff for them and the slab. Atoms count as bonded within 1.22 times the sum of their covalent radii plus 0.1 Å, and hollows of different stacking aren't told apart. Wavenumbers are with the slab held still, so by the reduced mass the stretch of a bond to one of its atoms is too low, by up to about half where that atom is much the lighter.", "search": "The learned potential PET-MAD relaxed 32 starts, which were made by docking it at random sites. It then tried 16 changes to the lowest. Another learned potential relaxed 96 more starts. DFT relaxed 2 of the proposed structures.", "known_errors": ["Against 9 binding energies of H, O and small molecules on Ru, Rh and Ir, derived from measurements, the mean absolute error was 0.33 eV (29% of the mean size) in rev-vdW-DF2, 0.49 (43%) in r²SCAN+rVV10, 0.33 (29%) in optB88-vdW and 0.29 (25%) in RPBE. In rev-vdW-DF2, all of them were too strong. RPBE's error is mostly that of NH₃ and two alkanes, which it binds too weakly or not at all. In rev-vdW-DF2, 7 differences between them of over 0.2 eV (0.61 on average) were 25% off, and 100% had the right sign. So rev-vdW-DF2 missed our pass mark (0.2 eV and 25%, with differences under 50% off and 85% right in sign). Trends between faces are barely tested. No measured case had a halogen, a precursor or a large ligand, or was on Mo or a compound.", "In all 26 whole reactions that were checked against tabulated enthalpies (of metal halides, carbonyls and RuO₄), all four methods put the way from the gaseous precursor to the film too far uphill, by a mean 1.6 to 1.9 eV a molecule (47% to 57% of the mean size). Their spread doesn't show this error, and how it's shared among the steps is unknown.", "A random 75 early fragments were searched again, about three times as hard and from another seed. In rev-vdW-DF2 that found a state over 0.1 eV lower (3% of a mean formation energy) in 6 of them, by at most 0.8 eV. The larger ones among them had had about 50 to 65 starts on PET-MAD, where later ones have 112."], "first_starts_that_became_something_else_on_PET-MAD": {"MoH* + H*": 5, "Mo* + 2 H*": 1}, "formation_energy_eV": {"reaction": "Mo(solid) + H2(g) → MoH2*", "rev-vdW-DF2": -0.81, "r²SCAN+rVV10": -0.99, "optB88-vdW": -0.77, "RPBE": -0.6, "range": "0.39 eV, 49% of their mean size (0.22 eV without RPBE)", "signs": "agree"}, "in_rev-vdW-DF2": {"bonded": "Mo to 6 Mo; H to 2 Mo (×2)", "bonds_to_the_slab_Å": {"Mo1–Mo(s)": [2.37, 2.67, 2.74, 2.92, 2.96, 3.02], "H2–Mo(s)": [1.97, 2.1], "H3–Mo(s)": [1.97, 2.06]}, "own_bonds_Å": {"Mo1–H2": 1.97, "Mo1–H3": 1.98}, "bader_charge_e": -0.74, "bader_charges_e": {"Mo1": 0.21, "H2": -0.46, "H3": -0.49}, "work_function_eV": {"clean": 4.45, "with_it": 4.43}, "d_band_centre_of_the_bonded_atoms_when_clean_eV": -0.2, "largest_move_of_a_slab_atom_Å": 0.09, "wavenumbers_cm-1": "102 107 207 582 741 908 961 1095 1106", "poses_and_their_eV_above_it_on_the_structures_mesh": [["Mo to 6 Mo; H to 2 Mo (×2)", 0.0], ["Mo to 6 Mo; H to 2 Mo; H to 1 Mo", 0.05]], "structure_Å": "Mo1 0.00 0.00 0.70; H2 1.25 1.51 0.82; H3 -1.36 -1.26 1.41; Mo(s) -0.78 0.13 -1.53; Mo(s) 1.26 -1.76 -1.40; Mo(s) 0.22 2.56 -0.67; Mo(s) 2.20 0.64 -0.66; Mo(s) -2.80 -0.69 0.05; Mo(s) -0.76 -2.55 0.05"}, "run_times": ["a search for a fragment's poses with the learned potential PET-MAD (69 atoms): 121 s on 16 vCPUs (AMD EPYC).", "relaxations with a learned potential, and not DFT (69 atoms): 9 s on one shared H100.", "rev-vdW-DF2 relaxation of a slab, 3 runs (66 to 69 atoms): 29 to 259 s each on 16 vCPUs (AMD EPYC, Intel Xeon).", "rev-vdW-DF2 single point on a slab, with a search for lower electronic states, 3 runs (66 to 69 atoms): 15 to 278 s each on 16 vCPUs (AMD EPYC).", "r²SCAN+rVV10 single point on a slab, with a search for lower electronic states, 2 runs (66 to 69 atoms): 109 to 243 s each on 16 vCPUs (AMD EPYC, Intel Xeon).", "optB88-vdW single point on a slab, with a search for lower electronic states, 2 runs (66 to 69 atoms): 31 to 57 s each on 16 vCPUs (AMD EPYC, Intel Xeon).", "RPBE single point on a slab, with a search for lower electronic states, 2 runs (66 to 69 atoms): 29 to 45 s each on 16 vCPUs (AMD EPYC).", "rev-vdW-DF2 force constants of an adsorbate by finite differences in the DFT code (69 atoms): 473 s on 16 vCPUs (Intel Xeon)."]}